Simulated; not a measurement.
{"formula": "CaAl4", "space_group": "I4/mmm", "property": "plasma frequency and Fermi velocity", "method": {"name": "r²SCAN", "program": "The DFT code and BoltzTraP2 26.3.1", "known_error": "In our tests on 28 metals, its plasma frequencies missed the measured ones by 13% in the median and were mostly too high, most of all in the magnets Fe and FeSn, at 1.7 and 2.6 times the measured."}, "notes": ["BoltzTraP2 interpolated the bands from 1183 irreducible k-points. The sums over the Fermi surface are at 300 K, without spin–orbit coupling. The plasma frequency is Drude's, unscreened. All electrons are taken to have one mean free path λ, which isn't calculated. Correlations that make electrons heavier are left out."], "caution": "Some of these results are doubtful; see the notes after them.", "structure": {"cell": {"a": 4.342, "c": 11.162}, "sites": [["Ca", "2a", 0, 0, 0], ["Al", "4d", 0, 0.5, 0.25], ["Al", "4e", 0, 0, 0.386]], "relaxed_in": "r²SCAN", "starting_structure": "a calculated one from the Materials Project"}, "values": {"plasma_frequency_eV": 4.45, "rms_fermi_velocity_1e5_m_per_s": 7.61, "resistivity_times_mean_free_path_1e-16_ohm_m2": 20.6, "lowest_plasma_frequency_eV": 2.84, "highest_plasma_frequency_eV": 5.06, "resistivity_times_mean_free_path_along_best_axis_1e-16_ohm_m2": 16.7, "resistivity_times_mean_free_path_along_worst_axis_1e-16_ohm_m2": 39.3}, "ground_state": {"method": "r²SCAN", "program": "dft", "energy_above_hull_meV_per_atom": 1, "magnetic_order": "none"}, "notes_on_the_results": {"notes": ["The plasma frequency is 5.06 eV in the ab plane and 2.84 along c, with a root mean square of 4.45.", "The resistivity times λ is 16.7 × 10⁻¹⁶ Ω m² in the ab plane and 39.3 along c, with a harmonic mean of 20.6.", "These figures aren't quite converged: between the two densest k-meshes that were used, the lowest, the middle and the highest plasma frequency differ by 0.02, 0.33 and 0.33 eV, and their root mean square by 6%.", "A check of the slopes at some points suggests that the interpolation makes the plasma frequency about 4% too low."]}, "run_times": {"this_property": ["r²SCAN single point with band energies, 5 runs (5 atoms, 512 k-points): from 9 s (bands at 180 k-points) to 14 s (bands at 320 k-points) on 4 vCPUs, summing to 61 s.", "r²SCAN single point with band energies, 2 runs (5 atoms, 512 k-points): 5 s (bands at 444 k-points) and 5 s (bands at 1,183 k-points) on 16 vCPUs.", "BoltzTraP2, band interpolation and Boltzmann transport, 4 runs (5 atoms, 5 bands): from 11 s (89 irreducible k-points) to 23 s (1,183 irreducible k-points) on 4 vCPUs (AMD EPYC), summing to 63 s.", "Together these used 11 vCPU-minutes."]}}